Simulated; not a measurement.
{"formula": "Rb4Ni3F10", "space_group": "I4/mmm", "property": "altermagnetism and spin splitting", "method": {"name": "r²SCAN+U (U = 2.4 eV on Ni)", "program": "dft", "known_error": "Its classing of a given order agreed with a second analysis for all 137 antiferromagnets in our tests, so it is as sure as the calculated order and structure."}, "notes": ["The remaining notes are on the crystal's structure and ground state.", "In our tests on five chlorides and bromides, the gap in r²SCAN with a U was up to 1.5 eV too narrow. We have tested no fluoride, whose gap may be several eV too narrow.", "r²SCAN+U can choose the wrong magnetic order, or give one to a crystal that really has none."], "structure": {"cell": {"a": 4.084, "c": 30.013}, "sites": [["Rb", "4e", 0, 0, 0.2974], ["Rb", "4e", 0, 0, 0.4322], ["Ni", "2a", 0, 0, 0], ["Ni", "4e", 0, 0, 0.136], ["F", "4c", 0, 0.5, 0], ["F", "4e", 0, 0, 0.0679], ["F", "4e", 0, 0, 0.2026], ["F", "8g", 0, 0.5, 0.136]], "relaxed_in": "r²SCAN+U (U = 2.4 eV on Ni)", "starting_structure": "a calculated one from the Alexandria database"}, "values": {"is_altermagnet": false, "largest_spin_moment_within_a_sphere_μB": 1.75}, "ground_state": {"method": "r²SCAN+U", "program": "dft", "energy_above_hull_meV_per_atom": 0, "magnetic_order": "antiferromagnetic"}, "notes_on_the_results": {"notes": ["In the calculated order, spins are opposed in all of the Ni1–Ni2 pairs at 4.08 Å and in all of the Ni1–Ni1 pairs at 4.08 Å. An element's sites are numbered as they come in the structure. The real crystal's pattern can be another.", "It isn't an altermagnet, since a translation takes one spin's atoms to the other's, which makes the two spins' bands the same at every k-point. None of the orders that were searched is one."]}}